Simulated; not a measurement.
{"formula": "BaSrCu2S2F2", "space_group": "P4mm", "property": "large polarons", "method": {"name": "r²SCAN, by Fröhlich's model and Feynman's solution of it, from the band masses, the Born charges and the vibrations at Γ", "program": "dft", "known_error": "In our tests on six simple semiconductors and halides, the electrons' coupling lay within 20% of the value that follows from measurements in five (listed by Devreese, arXiv:cond-mat/0004497) and was half of it in CuCl (whose measured phonon we took from memory), and holes, edges of d or f bands and compounds of Pb, Bi or Po weren't tested."}, "notes": ["Masses are in electron masses, at the polar phonons' energy from each band edge, and α is the Fröhlich coupling. The model leaves out short-range forces, which can trap a carrier whatever its α.", "The remaining notes are on the crystal's structure and ground state.", "r²SCAN puts Cu's and Ag's filled d levels too high, so such a compound's gap is typically 0.6 to 1.1 eV too narrow, and can close."], "caution": "Some of these results are doubtful; see the notes after them.", "structure": {"cell": {"a": 4.012, "c": 8.879}, "sites": [["Ba", "1a", 0, 0, 0], ["Sr", "1b", 0.5, 0.5, 0.3485], ["Cu", "2c", 0.5, 0, 0.6664], ["S", "1a", 0, 0, 0.5169], ["S", "1b", 0.5, 0.5, 0.8195], ["F", "2c", 0.5, 0, 0.1887]], "relaxed_in": "r²SCAN", "starting_structure": "a calculated one from the Open Quantum Materials Database"}, "values": {"electron_frohlich_coupling": 2.01, "electron_polaron_binding_meV": 72, "electron_polaron_mass_m_e": 0.83, "hole_frohlich_coupling": 3.67, "hole_polaron_binding_meV": 135, "hole_polaron_mass_m_e": null, "mean_longitudinal_polar_phonon_meV": 34}, "ground_state": {"method": "r²SCAN", "program": "dft", "energy_above_hull_meV_per_atom": 8, "magnetic_order": "none"}, "notes_on_the_results": {"notes": ["ε∞ is 5.01 and ε₀ is 13.0, and 1/ε∞ − 1/ε₀, as a mean over directions, is 0.124. The longitudinal polar modes that screen most lie between 24 and 46 meV.", "Electrons, at Γ: the conductivity mass is 0.52, and α uses ⟨√m⟩² = 0.61. Summed over the polar modes, α is 2.01, and with a mean phonon of 35 meV the length √(ħ/2mω) is 13.4 Å. The polaron is bound by 71.8 meV, and its mass is 0.83. With the band's anisotropy, the coupling is taken to add to the polaron's mass as α = 2.39 would in a round band. By direction and band, the masses run from about 0.36 to 3.3 or more, so one mass stands for them only roughly.", "Holes, at Γ: the conductivity mass is 1.9, and α uses ⟨√m⟩² = 2.0, over 2 bands. Summed over the polar modes, α is 3.67, and with a mean phonon of 35 meV the length √(ħ/2mω) is 7.4 Å. The polaron is bound by 135 meV, and its mass is 16. With the band's anisotropy, the coupling is taken to add to the polaron's mass as α = 6.31 would in a round band. The bands' mixing, which is left out, would make the polaron heavier. By direction and band, the masses run from about 0.43 to 110 or more, so one mass stands for them only roughly. The polaron's mass counts as no value, since at so strong a coupling it rises steeply with any error in α, and the carrier may trap itself."]}, "run_times": {"this_property": ["r²SCAN DFPT Γ-point phonons, permittivity and Born charges with their ground state (8 atoms, 100 k-points, further k-points of its own for the field's response): 37 s on 16 vCPUs (Intel Xeon).", "r²SCAN single point with band energies (8 atoms, 64 k-points, bands at 49 k-points): 11 s on 4 vCPUs (AMD EPYC).", "Together these used 11 vCPU-minutes."]}}